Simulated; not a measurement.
{"formula": "Au4GaBi", "space_group": "C2/m", "property": "Mössbauer parameters", "of": {"nucleus": "197Au"}, "method": {"name": "r²SCAN", "program": "dft", "known_error": "Those of linear gold(I) were 11 to 38% too small, and those of square-planar gold(III) up to 1.9 mm/s off, most of all where the measured one is near zero."}, "notes": ["Spin–orbit coupling is left out, which can move the gradients at and beside Au and Bi. In our tests it moved some heavy elements' by next to nothing, and Bi's in Bi₂Se₃ by over half.", "Where the asymmetry is near 1, the signs and Vzz's axis say little."], "values": {"sites": {"Au1": {"isomer_shift_mm_per_s": null, "quadrupole_splitting_mm_per_s": 1.18, "Vzz_1e21_V_per_m2": 9.84, "asymmetry": 0.92, "Vzz_axis": "at 77° to its shortest bond (to Ga)"}, "Au2": {"isomer_shift_mm_per_s": null, "quadrupole_splitting_mm_per_s": -1.3, "Vzz_1e21_V_per_m2": -12.2, "asymmetry": 0.07, "Vzz_axis": "towards a neighbouring Ga"}, "Au3": {"isomer_shift_mm_per_s": null, "quadrupole_splitting_mm_per_s": -2.07, "Vzz_1e21_V_per_m2": -17.4, "asymmetry": 0.9, "Vzz_axis": "at 39° to its shortest bond (to Ga)"}}}, "structure": {"cell": {"a": 14.163, "b": 5.616, "c": 6.454, "beta": 95.93}, "sites": [["Au", "4g", 0, 0.2392, 0], ["Au", "4i", 0.2665, 0, 0.287], ["Au", "8j", 0.1091, 0.2454, 0.3971], ["Ga", "4i", 0.4485, 0, 0.2933], ["Bi", "4i", 0.1773, 0, 0.863]], "relaxed_in": "r²SCAN", "starting_structure": "a calculated one from the Alexandria database"}, "ground_state": {"method": "r²SCAN", "program": "dft", "energy_above_hull_meV_per_atom": 76, "magnetic_order": "none"}, "notes_on_the_results": {"notes": ["The parameters are for atoms at rest. Velocities are for the γ ray of 77.3 keV. The splitting has the sign of eQVzz, for the ground level's tabulated quadrupole moment Q of +547 mb (Stone, IAEA, INDC(NDS)-0833, 2021). A site's number counts its element's sites in the structure's order.", "At Au1 the isomer shift comes out as +2.21 mm/s.", "At Au2 the isomer shift comes out as +2.26 mm/s.", "At Au3 the isomer shift comes out as +1.71 mm/s.", "By Löwdin's projections in the DFT code, Au1's d orbitals hold 9.66 electrons, and dxy + dx²−y² − (dxz + dyz)/2 − dz² is −0.06, with z along the axis of Vzz; Au2's d orbitals hold 9.68 electrons, and dxy + dx²−y² − (dxz + dyz)/2 − dz² is +0.05, with z along the axis of Vzz; Au3's d orbitals hold 9.72 electrons, and dxy + dx²−y² − (dxz + dyz)/2 − dz² is +0.05, with z along the axis of Vzz. These counts move charge from anions to cations, so they compare only between sites with like neighbours, and to about 0.03 electron. A positive imbalance makes Vzz more positive, but uneven p orbitals, which aren't counted, often outweigh it.", "The isomer shift is against a source in Pt, from the density at the nucleus by a straight line that is fitted to the measured shifts of 12 sites. It misses those by nearly a fifth of their range, so the shift isn't given as a value."]}, "run_times": {"this_property": ["r²SCAN single point with electric field gradients (12 atoms, 800 k-points): 27 s on 16 vCPUs (Intel Xeon).", "r²SCAN single point with electric field gradients on a coarser k-mesh as a check (12 atoms, 384 k-points): 1.9 min on 4 vCPUs (Intel Xeon).", "r²SCAN single point (12 atoms, 360 k-points): 31 s on 16 vCPUs (Intel Xeon).", "Together these used 23 vCPU-minutes."]}}